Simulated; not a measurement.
{"formula": "C10H14", "space_group": "P2_1/c", "property": "spin–orbit splittings at the band edges", "method": {"name": "r²SCAN with spin–orbit coupling", "program": "dft", "known_error": "In our tests on 11 semiconductors with no atom heavier than tellurium, r²SCAN's split-off energies were typically 5% under the measured ones (in Carrier and Wei, arXiv:cond-mat/0403409), while its gaps are usually too narrow, and its spin splittings have had only one test against measurement (Sakano et al., arXiv:1205.3005)."}, "notes": ["The bands, and so the gap, were made self-consistent with spin–orbit coupling, with no atom moved.", "The crystal has an inversion, which with time reversal keeps every level twofold, so no band's spins are split.", "The remaining notes are on the crystal's structure and ground state.", "In a crystal of molecules, the gap in r²SCAN+rVV10 was typically 35 to 45% narrower than by G₀W₀ in our tests."], "values": {"r²SCAN_gap_without_the_coupling_eV": 4.13, "r²SCAN_gap_with_the_coupling_eV": 4.13, "valence_top_at": "Γ", "conduction_bottom_at": "Γ", "valence_spin_splitting_meV": 0, "valence_spin_splitting_coefficient_α_eV_Å": 0, "conduction_spin_splitting_meV": 0, "conduction_spin_splitting_coefficient_α_eV_Å": 0}, "structure": {"cell": {"a": 8.532, "b": 5.988, "c": 8.374, "beta": 110.53}, "sites": [["C", "4e", -0.0049, 0.1985, 0.4138], ["C", "4e", 0.134, 0.5445, 0.1537], ["C", "4e", 0.127, 0.1542, 0.5644], ["C", "4e", 0.2742, 0.592, 0.3189], ["C", "4e", 0.3903, 0.7216, 0.8032], ["H", "4e", -0.0074, 0.1457, 0.8468], ["H", "4e", 0.221, 0.6399, 0.4156], ["H", "4e", 0.2258, 0.2768, 0.6141], ["H", "4e", 0.3462, 0.0609, 0.8642], ["H", "4e", 0.3212, 0.5653, 0.7659], ["H", "4e", 0.445, 0.7373, 0.2068], ["H", "4e", 0.4924, 0.6924, 0.9239]], "relaxed_in": "r²SCAN+rVV10", "starting_structure": "a measured one from the Crystallography Open Database"}, "ground_state": {"method": "r²SCAN+rVV10", "program": "dft", "energy_above_hull_meV_per_atom": 83, "magnetic_order": "none"}, "notes_on_the_results": {"notes": ["Without the coupling, neither edge is a threefold level that lies clear of the other bands, so no split-off energy is given.", "The remaining notes are on the crystal's structure and ground state.", "Its volume ends 11% smaller and its cell's c ends 7% shorter than in the measured structure from which it began. The calculation leaves out thermal and zero-point expansion."]}, "run_times": {"this_property": ["r²SCAN single point (48 atoms, 24 k-points): 12 s on 4 vCPUs (AMD EPYC).", "r²SCAN single point (48 atoms, 96 k-points): 9 s on 16 vCPUs (AMD EPYC).", "r²SCAN single point with band energies, 3 runs (48 atoms, 24 k-points): from 5 s (bands at 10 k-points) to 9 s (bands at 70 k-points) on 16 vCPUs (AMD EPYC), summing to 21 s.", "r²SCAN+SOC single point with band energies (48 atoms, 24 k-points, with a search for the band edges over many further k-points): 12 s on 16 vCPUs (AMD EPYC).", "Together these used 12 vCPU-minutes."]}}